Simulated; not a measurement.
{"fragment": "H2", "formula": "H2", "covered_by": "chd*, 3 in the cell, or 1.8 a nm²", "abbreviations": {"chd": "1,3-cyclohexadiene, C6H8"}, "face": "Ru(10-15)", "about": "Part of a network of reactions for the thermal atomic layer deposition of Ru on itself. The slab was cut from the crystal at rev-vdW-DF2's lattice (a = 2.711, c = 4.276 Å), and is 7.2 Å thick, with its lowest 50% of atoms held. It has narrow (0001) terraces, between steps of both close-packed sorts. In rev-vdW-DF2's tests of this slab with Cl, CO and an adatom, a finer k-mesh than the energies' moved an energy of adsorption by up to 0.01 eV (0.6%), a wider cell (where the site was the same) by 0.01 eV (0.6%), and more held layers by 0.13 eV (7.0%), where the percentages are of those energies' mean size.", "method": "Plane-wave PAW DFT in our DFT code. rev-vdW-DF2 made the structures and vibrations, from starts that learned potentials proposed, and r²SCAN+rVV10, optB88-vdW and RPBE are single points on those structures. optB88-vdW is close kin to rev-vdW-DF2, so their agreement shows little. RPBE has no dispersion, so it binds large fragments too weakly, to the slab and to each other. A star marks what is adsorbed. Energies are electronic, with no zero-point energy unless they say so. PET-MAD ran with D3 dispersion. The slab is Ru100, with its lowest 50 atoms held, in a cell of 1.69 nm² by 25 Å, with a dipole correction. Its k-mesh is 2×2 shifted for structures and 2×2 shifted for energies, which are extrapolated from a Gaussian smearing of 0.2 eV. Each energy had a search for lower electronic states. rev-vdW-DF2's also tested for a magnet, and the other methods have spin only where it found one. In a bond or a structure the slab's atoms are marked (s) and the layer's (l), and z is from the slab's highest atom under the layer alone. Atoms count as bonded within 1.22 times the sum of their covalent radii plus 0.1 Å, and hollows of different stacking aren't told apart. Wavenumbers are with the slab held still, so by the reduced mass the stretch of a bond to one of its atoms is too low, by up to about half where that atom is much the lighter. The layer is held still too, so the stretch of a heavy atom's bond to one of its light atoms can be several times too low. The layer's copies are spectators, and whatever the equation names is added to them. Every structure has that same count, which stay whole on the slab but are arranged anew, and its energy is taken against the layer alone, as its own search arranged it, which needn't be the lowest way. What is added can squeeze the spectators into the rest of a small cell, which can cost more than on a wide face at this coverage. Only a metal atom that is added, bare or in a complex, may bond to spectators, and not if one of its ligands is their like. Any other bond to one counts as another species, and so as another step. Whether such a layer would form, or last at a process's temperature, isn't tested here.", "the_layer_alone_in_rev-vdW-DF2": {"copies_by_their_bonds": {"C to 1 Ru (×4)": 2, "C to 1 Ru (×4); H to 1 Ru": 1}}, "known_errors": ["Against 9 binding energies of H, O and small molecules on Ru, Rh and Ir, derived from measurements, the mean absolute error was 0.33 eV (29% of the mean size) in rev-vdW-DF2, 0.49 (43%) in r²SCAN+rVV10, 0.33 (29%) in optB88-vdW and 0.29 (25%) in RPBE. In rev-vdW-DF2, all of them were too strong. RPBE's error is mostly that of NH₃ and two alkanes, which it binds too weakly or not at all. In rev-vdW-DF2, 7 differences between them of over 0.2 eV (0.61 on average) were 25% off, and 100% had the right sign. So rev-vdW-DF2 missed our pass mark (0.2 eV and 25%, with differences under 50% off and 85% right in sign). Trends between faces are barely tested. No measured case had a halogen, a precursor or a large ligand, or was on Mo or a compound.", "That check is of clean faces. Among spectators only two values were checked, water's binding among O on Ru and CO's barrier to burning among O on Rh (with 0.44 of a layer, against the measured 0.5), and the mean absolute error was 0.18 eV (20% of the mean size) in rev-vdW-DF2, 0.33 (37%) in r²SCAN+rVV10, 0.18 (21%) in optB88-vdW and 0.27 (30%) in RPBE. These are too few for a pass.", "A lower arrangement may exist. A fragment that is no step's reactant has seldom had such a start.", "Of 161 random states and tops on covered faces, a search twice as long from another seed found one lower by over 0.1 eV for 29 (18%), by 1.12 eV at most, and only a higher one for 25. It found one for 1 of the 2 that had none.", "In 14 random cases with no spin in the narrower cells, VASP's r²SCAN+rVV10 gave the saddles' heights over their two ends within 0.008 eV of this program's on average (1.0% of their mean size), and 0.04 eV at worst."], "search": "The learned potential PET-MAD relaxed 56 starts, and then 32 changes to the lowest. The starts brought the free molecule down onto the layer or into a hole in it, or took its poses from the clean face, so a lower form may lie behind a barrier. Some were set aside, as it broke up (20 starts). Another learned potential relaxed the lowest again. DFT relaxed 5 of the proposed structures.", "reaction": "H2(g) → H2*", "its_energy_eV": {"covered": {"rev-vdW-DF2": -0.55, "r²SCAN+rVV10": -0.71, "optB88-vdW": -0.48, "RPBE": -0.34, "range": "0.37 eV, 71% of their mean size (0.23 eV without RPBE)", "signs": "agree"}, "clean": {"rev-vdW-DF2": -0.61, "r²SCAN+rVV10": -0.76, "optB88-vdW": -0.55, "RPBE": -0.41}}, "rise_from_the_clean_face_eV": {"rev-vdW-DF2": 0.06, "r²SCAN+rVV10": 0.06, "optB88-vdW": 0.07, "RPBE": 0.08, "range": "0.02 eV, of values near zero (0.01 eV without RPBE)", "signs": "agree"}, "entrance": "PET-MAD pressed the molecule through the layer onto the slab and lifted it off in several ways, and DFT relaxed only the highest point of the lowest one or two, with the height of its centre held and springs that keep its bonds from stretching far, which can raise it. A point whose layer then moved by over 0.8 Å is passed over, so the easiest way in may be lower. It lay 5.2 Å from the slab, and at -0.04 eV against the free molecule in rev-vdW-DF2. So no clear barrier over the gas was seen, but the potential may hide one further in. The layer moved by up to 0.5 Å in that relaxation, so a point further in may lie higher.", "in_rev-vdW-DF2": {"bonded": "H to 1 Ru (×2)", "bonded_on_the_clean_face": "H to 1 Ru (×2)", "bonds_to_the_slab_Å": {"H1–Ru(s)": [1.74], "H2–Ru(s)": [1.74]}, "own_bonds_Å": {"H1–H2": 0.95}, "bader_charge_e": -0.12, "bader_charges_e": {"H1": -0.06, "H2": -0.06}, "work_function_eV": {"the_layer_alone": 3.94, "with_it": 3.91}, "wavenumbers_cm-1": "200 242 467 737 1713 2096", "to_the_nearest_spectators_Å": ["H2–H(l) 3.72", "H2–H(l) 3.74", "H1–H(l) 3.75"], "structure_Å": "H1 0.00 0.00 1.61; H2 -0.44 0.84 1.61; Ru(s) -0.49 0.28 -0.04; H(l) -3.82 -0.60 2.24; H(l) 2.53 3.04 1.09; H(l) 1.64 -3.26 2.45"}, "notes": ["Some of the clean face's values are from a cell of another width."], "doubts": ["Some of these results are doubtful; see the notes after them."], "notes_on_the_results": {"doubts": ["In rev-vdW-DF2 2 of 5 starts of H2* didn't stay as they were. The lowest of those became 2 H*, 0.51 eV below the given state, which may be short-lived.", "On PET-MAD 20 of 56 starts of H2* broke up, so it may split where it reaches the slab, as most of those starts put it in a ready hole in the layer. Its state is only the lowest that stayed whole.", "On PET-MAD 29 of 40 starts of H2* on the clean face broke up, so it may split as it lands. Its state is only the lowest that stayed whole."]}, "run_times": ["a search for a fragment's layers with the learned potential PET-MAD (198 atoms): 7,000 s on 16 vCPUs (AMD EPYC).", "anneals by molecular dynamics, and relaxations with a learned potential, and not DFT (142 atoms): 116 s on one shared H100.", "relaxations with a learned potential, and not DFT, 2 runs (142 to 144 atoms): 2 s each on one shared H100.", "rev-vdW-DF2 relaxation of a slab in our DFT code, 9 runs (142 to 144 atoms): 336 to 3,075 s each on 16 vCPUs (AMD EPYC, Intel Xeon).", "rev-vdW-DF2 single point on a slab in our DFT code, with a search for lower electronic states, 4 runs (142 to 144 atoms): 294 to 723 s each on 16 vCPUs (AMD EPYC, Intel Xeon).", "a search for a fragment's poses with the learned potential PET-MAD (102 atoms): 306 s on 16 vCPUs (AMD EPYC).", "a search for a fragment's poses among spectators with the learned potential PET-MAD (144 atoms): 1,273 s on 16 vCPUs (AMD EPYC).", "r²SCAN+rVV10 single point on a slab in our DFT code, with a search for lower electronic states, 3 runs (142 to 144 atoms): 324 to 965 s each on 16 vCPUs (AMD EPYC, Intel Xeon).", "optB88-vdW single point on a slab in our DFT code, with a search for lower electronic states, 3 runs (142 to 144 atoms): 76 to 142 s each on 16 vCPUs (AMD EPYC).", "RPBE single point on a slab in our DFT code, with a search for lower electronic states, 3 runs (142 to 144 atoms): 71 to 76 s each on 16 vCPUs (AMD EPYC, Intel Xeon).", "rev-vdW-DF2 force constants of an adsorbate by finite differences in our DFT code (144 atoms): 1,064 s on 16 vCPUs (Intel Xeon).", "rev-vdW-DF2 relaxation with a molecule's height held in our DFT code, with the learned potential PET-MAD choosing the steps, 2 runs (144 atoms): 359 to 390 s each on 16 vCPUs (Intel Xeon)."]}